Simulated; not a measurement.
{"formula": "MgTiO3", "space_group": "R3c", "property": "surface energy and band edges", "of": {"face": "(0 0 0 1)", "terminations": ["Ti, with 3 O at 0.82 Å beneath it as cut", "Mg, with 3 O at 0.82 Å beneath it as cut"]}, "method": {"name": "r²SCAN on a slab", "program": "dft"}, "notes": ["The cut breaks 13.5 Mg–O (2.14 Å) and 13.5 Ti–O (2.14 Å) bonds per nm², for the two new faces together.", "The slab's two sides differ, so its energy and stress are their means, and any pair of numbers is in the order of the terminations.", "The slab is bare and stoichiometric. A learned potential (PET-OMat) chose its cut.", "The remaining notes are on the crystal's structure and ground state.", "In a wide-gap oxide of Ti, V, Nb, Ta, Mo or W, the gap in r²SCAN is typically 0 to 15% below the measured edge of absorption, by our tests."], "caution": "Some of these results are doubtful; see the notes after them.", "values": {"mean_surface_energy_J_per_m2": null, "ionisation_energy_eV": null, "electron_affinity_eV": null}, "structure": {"cell": {"a": 5.069, "c": 13.743}, "sites": [["Mg", "6a", 0, 0, 0], ["Ti", "6a", 0, 0, 0.2141], ["O", "18b", 0.0425, 0.3465, 0.2734]], "relaxed_in": "r²SCAN", "starting_structure": "a calculated one from the Materials Cloud three-dimensional crystals database, as copied in the data set Massive Atomic Diversity", "slab": {"atoms": 50, "thickness_A": 22.9, "surface_cell": {"a": 5.07, "b": 5.07, "gamma": 120.0}}}, "ground_state": {"method": "r²SCAN", "program": "dft", "energy_above_hull_meV_per_atom": 21, "magnetic_order": "none"}, "notes_on_the_results": {"notes": ["As cut, the slab has an electric field inside, from a polar cut or from charge that passes between its sides, and it wasn't relaxed. Another termination of this face needn't have one. Such a field tilts a slab's levels, and makes its energy depend on its thickness. So its figures are unreliable, and none is given as a value.", "The remaining notes are on the crystal's structure and ground state.", "The crystal lies 21 meV per atom above another structure of this formula, a measured one (COD 9003758) in space group R-3."], "on_the_method": {"known_error": "None applies, since it gives no value."}}, "run_times": {"this_property": ["The learned potential PET-OMat, screening and relaxations of candidate slabs, 5 runs (at most 128 atoms): from 77 s (1 face) to 8.7 min (13 faces) on 16 vCPUs (AMD EPYC), summing to 15 min.", "r²SCAN relaxation in a fixed cell, 4 runs (9 k-points, cell with vacuum): from 97 s (50 atoms, 6 steps) to 4.1 min (70 atoms, 8 steps) on 16 vCPUs (AMD EPYC), summing to 10 min.", "r²SCAN single point, 19 runs: from 23 s (10 atoms, 1,815 k-points) to 42 min (120 atoms, 49 k-points, cell with vacuum) on 16 vCPUs (AMD EPYC), summing to 97 min.", "r²SCAN single point, 8 runs: from 6 s (10 atoms, 96 k-points) to 59 s (50 atoms, 6 k-points, cell with vacuum) on 4 vCPUs (AMD EPYC), summing to 3.4 min.", "r²SCAN single point with band energies, 2 runs (70 atoms, 12 k-points, bands at 29 k-points, cell with vacuum): 3.3 to 4.1 min each on 16 vCPUs (AMD EPYC).", "r²SCAN single point with band energies (10 atoms, 4×4×4 k-mesh, bands at 1 k-point): 4 s on 4 vCPUs (AMD EPYC).", "HSE06 single point with band energies (10 atoms, 4×4×4 k-mesh, bands at 4 k-points): 13 s on 16 vCPUs (AMD EPYC).", "HSE06 single point, 2 runs (50 atoms, 6 k-points, cell with vacuum): 6.5 to 7.0 min each on 16 vCPUs (AMD EPYC).", "Together these used 38 vCPU-hours.", "These runs were for 7 cuts of its faces together."]}}